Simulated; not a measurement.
{"film": "amorphous In–Ga–Zn oxide (In:Ga:Zn = 1:1:2)", "defect": "one added H", "method": "Plane-wave PAW DFT in VASP 6.6.1, with the potentials In_d, Ga_d_GW, Zn, O and H, at 450 eV, in a periodic amorphous cell of about 72 metal atoms, made self-consistent at the one k-point (¼, ¼, ¼). Each run begins with a rough one in PBEsol, which in a charged cell gives a BRMIX warning, as it starts from neutral atoms. Every run is a single point at a structure that r²SCAN relaxed in our DFT code, in a cell that a learned potential had quenched. A defect's structure is a minimum from a search about one site. It needn't be the lowest there, nor its charge the stable one. The cell has one defect for about 100 O, and a uniform background cancels any charge. Its O are matched to the perfect film's by the least movement, which also names any vacant site, and a distance from the defect is from the nearest of that site and its H. r²SCAN and LAK are meta-GGAs, and HSE06 is a screened hybrid. A quadrupole coupling, as NMR sees it, is C_Q = eQV_zz/h, where V_zz is the largest principal value in size of the electric field gradient at the nucleus, with the atoms at rest and no spin. η is that tensor's asymmetry, from 0 to 1, and near 1 the sign of C_Q means little. Q is 2.85783 for ²H, −25.58 for ¹⁷O, 772 for ¹¹⁵In, 107 for ⁷¹Ga and 122 for ⁶⁷Zn, in mb (Pyykkö, Mol. Phys. 116, 1328, 2018), the last good to 8%. The cores are frozen, so their polarisation is left out. The atoms described are any H, any hydroxyl's O, the nearest metal to any H on metal and, where electrons are trapped, the nearby metal or pair of metals whose spheres gain most s electrons in r²SCAN. Beside an H, those must also match the metals that hold the electrons in our DFT code. If that leaves no O or no metal, the most changed one is added, which is that within 4 Å whose 1s level the defect moves most, up or down. In, Ga and Zn count as bonded to O within 2.65, 2.35 and 2.5 Å, and to H within 2.45, 2.2 and 2.25, and H to O within 1.3.", "film's_making": "The film is modelled by 8 cubic, periodic and stoichiometric cells of 162 atoms, with no surface and no hydrogen of their own. A learned potential cooled each from a melt, at 30 K/ps from 1,900 to 700 K, at no pressure. Most compositions were cooled more slowly, but those like this one then tend to crystallise. r²SCAN relaxed the cells to zero pressure, though a cube keeps a shear stress of about 1 GPa, and aged them: it put a vacancy (neutral, and +2) or a proton at each O, or a hydride beside each metal atom, relaxed, undid that and relaxed again, and kept any form that was over 0.04 eV lower with no O–O or metal–metal bond. A wider search can still find lower ones. A sputtered or ALD film isn't made so, and its structure may differ.", "known_errors": "Against PySCF's r²SCAN with all electrons in 11 small molecules, the gradients at In, Ga and Zn were on average 10 to 12% too small with the usual potentials, and 2 to 4% with semicore ones, which free the next s and p shells. With either they were about 4% too small at O, and 3% too large at H. In four cells of amorphous InGaZnO₄, semicore potentials raised In's by 10%, Ga's by 9% and Zn's by 4%. No value here is corrected for that. In five defects' cells with the usual potentials, a cutoff of 600 eV or four k-points moved an element's in r²SCAN by under 1% on average. No larger cell was tried, and no second code has repeated a film.", "lab_check": "Against seven measured couplings of Zn, Ga and O in crystalline oxides and hydroxides, r²SCAN's median miss was 20%, which misses our bar of 15%, LAK's 20% and HSE06's 18%. r²SCAN's were 20 to 26% too small at three Ga, 43% at the one Zn, and up to 17% too large at three O. With semicore potentials, which we tried afterwards, its median miss was 18%. We found none at In or H, or in a film.", "series": "Quadrupole couplings: added H atoms in amorphous In–Ga–Zn oxide (In:Ga:Zn = 1:1:2)", "cell": {"name": "cell 7, site 125", "atoms_with_no_defect": "In18 Ga18 Zn36 O90", "side_Å": 12.91, "film's_density_g/cm³": 5.67}, "charge": "+1", "hydrogen_is": "a hydroxyl", "atoms_within_4_Å_of_the_defect_or_described_below,_by_their_numbers_in_this_cell,_xyz_in_Å": "H 162: 0.00 0.00 0.00; O 120: -0.04 0.26 0.98; O 135: -0.34 -0.57 -1.46; Ga 29: 1.29 1.26 1.78; O 109: -2.17 -1.16 0.99; In 2: -0.22 -1.67 2.07; Zn 37: -2.12 0.81 1.46; Zn 68: -2.24 -1.14 -1.02; Zn 45: -0.27 0.78 -2.78; Ga 25: 0.28 -2.25 -2.06; O 97: 2.52 1.77 0.59; O 125: 1.82 -1.86 1.77; O 92: -2.16 2.46 0.45; O 156: 0.24 2.53 -2.23; O 138: -1.46 -2.92 -1.43; O 105: 0.38 2.88 2.17; In 3: 1.61 3.24 -0.66; O 74: 1.34 -3.28 -1.01; O 134: 1.10 0.61 3.51", "nuclei": [{"nucleus": "²H of atom 162", "is": "a hydroxyl's H", "neighbours_(and_how_many_O_each_metal_has)": "nearest O at 1.015 and 1.60 Å; its O has Ga at 1.85 Å (4 O), Zn at 2.20 Å (4 O), In at 2.22 Å (5 O)", "C_Q_MHz": {"r²SCAN": 0.162, "LAK": 0.159, "HSE06": 0.161}, "η": {"r²SCAN": 0.05, "LAK": 0.06, "HSE06": 0.05}}, {"nucleus": "¹⁷O of atom 120", "is": "a hydroxyl's O", "neighbours_(and_how_many_O_each_metal_has)": "Ga at 1.85 Å (4 O), Zn at 2.20 Å (4 O), In at 2.22 Å (5 O); H at 1.015 Å", "from_the_defect_Å": 1.01, "in_the_perfect_film": "Ga at 1.79 Å (4 O), Zn at 2.05 Å (4 O), In at 2.15 Å (5 O), Zn at 2.39 Å (4 O)", "moved_from_there_Å": 0.11, "in_the_perfect_film_in_r²SCAN": {"C_Q_MHz": 3.14, "η": 0.64}, "C_Q_MHz": {"r²SCAN": -4.51, "LAK": -4.67, "HSE06": -4.55}, "η": {"r²SCAN": 0.63, "LAK": 0.57, "HSE06": 0.66}}, {"nucleus": "⁷¹Ga of atom 29", "is": "the most changed metal within 4 Å", "neighbours": "O at 1.79, 1.85, 1.86 and 1.90 Å; nearest metal In at 2.99 Å", "from_the_defect_Å": 2.53, "in_the_perfect_film": "O at 1.79, 1.80, 1.89 and 1.92 Å; nearest metal In at 3.01 Å", "moved_from_there_Å": 0.15, "in_the_perfect_film_in_r²SCAN": {"C_Q_MHz": 27.1, "η": 0.87}, "C_Q_MHz": {"r²SCAN": -24.5, "LAK": -24.5, "HSE06": -25.8}, "η": {"r²SCAN": 0.64, "LAK": 0.63, "HSE06": 0.61}}], "other_atoms_within_4_Å": {"columns": "the atom (and its neighbours), its distance from the defect in Å, C_Q in MHz in the perfect film in r²SCAN, the same here in r²SCAN, LAK and HSE06, and η here in r²SCAN", "rows": ["O 135 (GaZn2) 1.60 5.65 -2.63 -2.56 -2.70 0.73", "O 109 (InZn3) 2.66 2.48 -2.74 -2.70 -2.80 0.46", "In 2 (5 O) 2.66 323 248 244 263 0.89", "Zn 37 (4 O) 2.70 21.1 28.9 29.7 29.6 0.53", "Zn 68 (4 O) 2.72 55.0 10.3 10.6 10.4 0.56", "Zn 45 (4 O) 2.90 30.3 27.9 28.4 28.2 0.30", "Ga 25 (4 O) 3.06 27.4 26.5 26.5 27.5 0.28", "O 97 (InGaZn) 3.14 5.18 5.20 4.93 5.34 0.52", "O 125 (InZn2) 3.14 4.34 -4.00 -3.71 -4.22 0.92", "O 92 (In2Zn2) 3.30 -2.55 -2.44 -2.34 -2.50 0.70", "O 156 (In2Zn2) 3.38 2.54 2.36 2.08 2.57 0.38", "O 138 (GaZn3, was Zn3) 3.56 4.06 -1.57 -1.52 -1.61 0.41", "O 105 (In3Ga) 3.63 -2.52 -2.66 -2.55 -2.74 0.82", "In 3 (5 O) 3.67 129 -134 -131 -141 0.84", "O 74 (Ga2Zn, was Ga2) 3.68 4.47 5.63 5.31 5.79 0.57", "O 134 (InGa2) 3.73 4.36 4.79 4.56 4.97 0.83"]}, "run_times": ["r²SCAN ground state, with core levels and field gradients, in VASP, 2 runs (162 to 163 atoms): 710 to 744 s each on 16 vCPUs (AMD EPYC).", "LAK ground state, with core levels and field gradients, in VASP (163 atoms): 928 s on 16 vCPUs (AMD EPYC).", "HSE06 ground state, with core levels and field gradients, in VASP (163 atoms): 5,292 s on 16 vCPUs (AMD EPYC)."]}